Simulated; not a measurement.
{"fragment": "TaBr5", "formula": "TaBr5", "covered_by": "C2H5*, 7 in the cell, or 5.0 a nm²", "face": "Al₃Ta(110)", "about": "Part of a network of reactions for the thermal atomic layer deposition of Al3Ta on itself. The slab was cut from the crystal at rev-vdW-DF2's lattice (a = 3.846, c = 8.550 Å), and is 8.1 Å thick, with its lowest 57% of atoms held and Al outermost. In rev-vdW-DF2 it had the lowest surface energy of 23 endings of 9 low-index faces that aren't polar, each in its smallest cell, at chemical potentials midway between those of the film's equilibria with its two neighbouring solids. In rev-vdW-DF2's tests of this slab with Cl, CO and an adatom, a finer k-mesh than the energies' moved an energy of adsorption by up to 0.01 eV (0.7%), a wider cell (where the site was the same) by 0.01 eV (0.6%), and more held layers by 0.04 eV (2.3%), where the percentages are of those energies' mean size.", "method": "Plane-wave PAW DFT in our DFT code. rev-vdW-DF2 made the structures and vibrations, from starts that learned potentials proposed, and r²SCAN+rVV10, optB88-vdW and RPBE are single points on those structures. optB88-vdW is close kin to rev-vdW-DF2, so their agreement shows little. RPBE has no dispersion, so it binds large fragments too weakly, to the slab and to each other. A star marks what is adsorbed. Energies are electronic, with no zero-point energy unless they say so. PET-MAD ran with D3 dispersion. The slab is Al66Ta18, with its lowest 48 atoms held, in a cell of 1.40 nm² by 30 Å, with a dipole correction. Its k-mesh is 2×2 shifted for structures and 3×3 for energies, which are extrapolated from a Gaussian smearing of 0.2 eV. Each energy had a search for lower electronic states. rev-vdW-DF2's also tested for a magnet, and the other methods have spin only where it found one. In a bond or a structure the slab's atoms are marked (s) and the layer's (l), and z is from the slab's highest atom under the layer alone. Atoms count as bonded within 1.22 times the sum of their covalent radii plus 0.1 Å, and hollows of different stacking aren't told apart. Wavenumbers are with the slab held still, so by the reduced mass the stretch of a bond to one of its atoms is too low, by up to about half where that atom is much the lighter. The layer is held still too, so the stretch of a heavy atom's bond to one of its light atoms can be several times too low. The layer's copies are spectators, and whatever the equation names is added to them. Every structure has that same count, which stay whole on the slab but are arranged anew, and its energy is taken against the layer alone, as its own search arranged it, which needn't be the lowest way. What is added can squeeze the spectators into the rest of a small cell, which can cost more than on a wide face at this coverage. Only a metal atom that is added, bare or in a complex, may bond to spectators, and not if one of its ligands is their like. Any other bond to one counts as another species, and so as another step. Whether such a layer would form, or last at a process's temperature, isn't tested here.", "the_layer_alone_in_rev-vdW-DF2": {"copies_by_their_bonds": {"C to 1 Al": 7}}, "known_errors": ["Against 9 binding energies of H, O and small molecules on Ru, Rh and Ir, derived from measurements, the mean absolute error was 0.33 eV (29% of the mean size) in rev-vdW-DF2, 0.49 (43%) in r²SCAN+rVV10, 0.33 (29%) in optB88-vdW and 0.29 (25%) in RPBE. In rev-vdW-DF2, all of them were too strong. RPBE's error is mostly that of NH₃ and two alkanes, which it binds too weakly or not at all. In rev-vdW-DF2, 7 differences between them of over 0.2 eV (0.61 on average) were 25% off, and 100% had the right sign. So rev-vdW-DF2 missed our pass mark (0.2 eV and 25%, with differences under 50% off and 85% right in sign). Trends between faces are barely tested. No measured case had a halogen, a precursor or a large ligand, or was on Mo or a compound.", "In all 26 whole reactions that were checked against tabulated enthalpies (of metal halides, carbonyls and RuO₄), all four methods put the way from the gaseous precursor to the film too far uphill, by a mean 1.6 to 1.9 eV a molecule (47% to 57% of the mean size). Their spread doesn't show this error, and how it's shared among the steps is unknown.", "That check is of clean faces. Among spectators only two values were checked, water's binding among O on Ru and CO's barrier to burning among O on Rh (with 0.44 of a layer, against the measured 0.5), and the mean absolute error was 0.18 eV (20% of the mean size) in rev-vdW-DF2, 0.33 (37%) in r²SCAN+rVV10, 0.18 (21%) in optB88-vdW and 0.27 (30%) in RPBE. These are too few for a pass.", "A lower arrangement may exist. A fragment that is no step's reactant has seldom had such a start.", "Of 161 random states and tops on covered faces, a search twice as long from another seed found one lower by over 0.1 eV for 29 (18%), by 1.12 eV at most, and only a higher one for 25. It found one for 1 of the 2 that had none.", "In 14 random cases with no spin in the narrower cells, VASP's r²SCAN+rVV10 gave the saddles' heights over their two ends within 0.008 eV of this program's on average (1.0% of their mean size), and 0.04 eV at worst."], "search": "The learned potential PET-MAD relaxed 56 starts, and then 48 changes to the lowest. The starts brought the free molecule down onto the layer or into a hole in it, or took its poses from the clean face, so a lower form may lie behind a barrier. Some were set aside, as one of the slab's atoms left its site (14 starts); it broke up (1 start); a spectator rose out of contact with the slab (1 start). Another learned potential relaxed the lowest again. DFT relaxed 5 of the proposed structures.", "reaction": "TaBr5(g) → TaBr5*", "its_energy_eV": {"covered": {"rev-vdW-DF2": -0.51, "r²SCAN+rVV10": -0.57, "optB88-vdW": -0.72, "RPBE": 0.37, "range": "1.09 eV, 201% of their mean size (0.21 eV without RPBE)", "signs": "differ, but only by RPBE's"}, "clean": {"rev-vdW-DF2": -2.36, "r²SCAN+rVV10": -2.64, "optB88-vdW": -2.37, "RPBE": -0.93}}, "rise_from_the_clean_face_eV": {"rev-vdW-DF2": 1.84, "r²SCAN+rVV10": 2.07, "optB88-vdW": 1.64, "RPBE": 1.3, "range": "0.77 eV, 45% of their mean size (0.43 eV without RPBE)", "signs": "agree"}, "in_rev-vdW-DF2": {"bonded": "it lies clear of the slab; Ta to a spectator's H", "bonded_on_the_clean_face": "Ta to 4 Al and 1 Ta; Br to 1 Al (×4)", "bonds_to_the_slab_Å": "none, and the nearest contact is 5.56 Å", "own_bonds_Å": {"Ta1–Br2": 2.4, "Ta1–Br3": 2.49, "Ta1–Br4": 2.49, "Ta1–Br5": 2.48, "Ta1–Br6": 2.49}, "bader_charge_e": -0.05, "bader_charges_e": {"Ta1": 2.11, "Br2": -0.38, "Br3": -0.44, "Br4": -0.45, "Br5": -0.45, "Br6": -0.45}, "work_function_eV": {"the_layer_alone": 4.51, "with_it": 4.76}, "wavenumbers_cm-1": "9 11 13 30 35 36 42 78 80 96 102 103 125 183 225 240 240 271", "to_the_nearest_spectators_Å": ["Ta1–H(l) 2.27", "Br4–H(l) 3.47", "Br4–H(l) 3.52"], "structure_Å": "Ta1 0.00 0.00 5.94; Br2 -0.06 -0.21 8.33; Br3 -2.42 0.17 5.40; Br4 0.13 2.46 5.63; Br5 2.43 -0.09 5.46; Br6 -0.13 -2.38 5.22; H(l) -0.05 0.25 3.68; H(l) -0.59 3.17 2.31; H(l) 2.72 3.95 3.77"}, "notes": ["TaBr5* is bound differently on the clean face (Ta to 4 Al and 1 Ta; Br to 1 Al (×4)), so the two faces' values are of unlike states."], "run_times": ["a search for a fragment's layers with the learned potential PET-MAD (210 atoms): 9,324 s on 16 vCPUs (AMD EPYC).", "anneals by molecular dynamics, and relaxations with a learned potential, and not DFT (133 atoms): 137 s on one shared H100.", "relaxations with a learned potential, and not DFT, 2 runs (133 to 139 atoms): 2 to 3 s each on one shared H100.", "rev-vdW-DF2 relaxation of a slab in our DFT code, 9 runs (133 to 139 atoms): 172 to 1,143 s each on 16 vCPUs (AMD EPYC, Intel Xeon).", "rev-vdW-DF2 single point on a slab in our DFT code, with a search for lower electronic states, 4 runs (133 to 139 atoms): 73 to 488 s each on 16 vCPUs (AMD EPYC, Intel Xeon).", "a search for a fragment's poses with the learned potential PET-MAD (90 atoms): 463 s on 16 vCPUs (AMD EPYC).", "a search for a fragment's poses among spectators with the learned potential PET-MAD (139 atoms): 1,541 s on 16 vCPUs (Intel Xeon).", "r²SCAN+rVV10 single point on a slab in our DFT code, with a search for lower electronic states, 2 runs (133 to 139 atoms): 277 to 376 s each on 16 vCPUs (AMD EPYC, Intel Xeon).", "optB88-vdW single point on a slab in our DFT code, with a search for lower electronic states, 2 runs (133 to 139 atoms): 72 to 113 s each on 16 vCPUs (AMD EPYC, Intel Xeon).", "RPBE single point on a slab in our DFT code, with a search for lower electronic states, 2 runs (133 to 139 atoms): 59 to 68 s each on 16 vCPUs (AMD EPYC, Intel Xeon).", "rev-vdW-DF2 force constants of an adsorbate by finite differences in our DFT code (139 atoms): 839 s on 16 vCPUs (Intel Xeon)."]}